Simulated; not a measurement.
{"formula": "CsSbCl4", "space_group": "C2/m", "property": "band gap", "method": {"name": "HSE06, without phonons or spin–orbit coupling, but for the values that name the coupling", "program": "dft"}, "notes": ["HSE06's band edges were sought on its k-mesh, at points where the ground state's bands lie at or near their edges, and where its own levels pointed to a narrower gap. So a place that symmetry doesn't fix is usually taken from those bands, and is only rough.", "The change that spin–orbit coupling makes to the gap is from HSE06 made self-consistent with it.", "Coordinates of k are in the reciprocal axes of the conventional cell."], "structure": {"cell": {"a": 12.369, "b": 7.308, "c": 8.882, "beta": 115.18}, "sites": [["Cs", "4i", 0.1146, 0, 0.3674], ["Sb", "4i", 0.3856, 0, 0.1093], ["Cl", "4g", 0, 0.2398, 0], ["Cl", "4i", 0.4238, 0, 0.6488], ["Cl", "8j", 0.1775, 0.2454, 0.7525]], "relaxed_in": "r²SCAN+rVV10", "starting_structure": "a calculated one from the Alexandria database"}, "values": {"band_gap_eV": 4.39, "gap_type": "indirect", "valence_top_at": "near k = (0.04, 0.47, −0.03)", "conduction_bottom_at": "zone-boundary point k = (0, 0, 0.5)", "least_direct_gap_eV": 4.64, "least_direct_gap_at": "zone-boundary point k = (0.5, 0.5, 0)", "band_gap_with_spin_orbit_eV": 4.24, "least_direct_gap_with_spin_orbit_eV": 4.49}, "ground_state": {"method": "r²SCAN+rVV10", "program": "dft", "energy_above_hull_meV_per_atom": 8, "band_gap_eV": 3.78, "band_gap_with_spin_orbit_eV": 3.63, "magnetic_order": "none"}, "notes_on_the_results": {"on_the_method": {"known_error": "In our tests on ten ionic halides to which it gave 4 to 6 eV, HSE06 was 1.1 to 2.6 eV narrower than the measured band gap."}}, "run_times": {"this_property": ["HSE06 single point with band energies, 2 runs (12 atoms): 18 s (16 k-points, bands at 4 k-points) and 31 s (12 k-points, bands at 3 k-points) on 16 vCPUs (Intel Xeon).", "HSE06+SOC single point with band energies (12 atoms, 12 k-points, bands at 3 k-points): 1.9 min on 16 vCPUs (Intel Xeon).", "Together these used 44 vCPU-minutes."]}}